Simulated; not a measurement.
{"formula": "NdMgNi4H4", "space_group": "Pmn2_1", "property": "orbital make-up of the electronic states", "method": {"name": "r²SCAN, with Löwdin's projections of the states", "program": "our DFT code", "known_error": "In our tests on 61 crystals, our DFT code and VASP agreed within 0.05 eV on a centre and 1 point on a share nine times in ten, but another choice of orbitals often changes a share by 10 to 60% of itself, and typically moves a centre by 0.1 eV, or by 0.3 for an early metal's d and 0.7 for a metal's p."}, "notes": ["Our DFT code projects the states on free atoms' orbitals, made orthogonal by Löwdin's method, and our own script averages over energy, so counts and shares are approximate.", "A shell's centre is the mean energy of the middle 80% of its filled states, over all its element's atoms, and its marks are the means around their 10% and 90% points. Its count includes its share of the bonds, so a formally empty shell has one too.", "Energies are from the Fermi level, and states are counted down to −12 eV, or −17 for Nd 5d. A shell may have gaps between its marks, so its centre is a mean and needn't be a level. Weight in a distant band can pull a mark far out, and the centre too.", "Densities of states are of both spins, and are converged to about 5%, except beside narrow peaks and in dips. Those at the Fermi level are averaged over about 0.1 eV, so beside a steep edge they take in its tail.", "The rest of the states lies in shells that aren't named, such as most elements' outer s, or in no orbital, as between the atoms. Most metals' empty p shells aren't projected on, so their neighbours' counts and shares take in part of that weight.", "The d shell of Nd is wide enough to take in part of the neighbours' states, so its weight in the filled states and at the Fermi level can be too high.", "The remaining notes are on the crystal's structure and ground state.", "Nd is calculated as trivalent, with its 4f electrons held in the core, so their moment and levels are left out. Its PAW file is pslibrary's, regenerated with an added f projector that was set by agreement with VASP."], "caution": "The crystal's structure or ground state is in some doubt; see the notes after the results.", "structure": {"cell": {"a": 5.046, "b": 5.436, "c": 7.318}, "sites": [["Nd", "2a", 0, 0.2038, 0], ["Mg", "2a", 0, 0.6857, 0.2218], ["Ni", "2a", 0, 0.053, 0.62], ["Ni", "2a", 0, 0.5072, 0.6022], ["Ni", "4b", 0.2426, 0.2725, 0.379], ["H", "2a", 0, 0.5664, 0.8213], ["H", "2a", 0, 0.7796, 0.5093], ["H", "4b", 0.2517, 0.0132, 0.2553]], "relaxed_in": "r²SCAN", "starting_structure": "a calculated one from the Materials Project"}, "values": {"filled_shells": {"Nd 5d": {"electrons_per_atom": 2.6, "centre_eV": -3.51, "lower_mark_eV": -7.2, "upper_mark_eV": -0.9}, "Ni 3d": {"electrons_per_atom": 8.9, "centre_eV": -2.03, "lower_mark_eV": -3.6, "upper_mark_eV": -0.9}, "H 1s": {"electrons_per_atom": 1.3, "centre_eV": -6.58, "lower_mark_eV": -8.7, "upper_mark_eV": -2.3}}, "states_at_the_fermi_level_per_eV_per_atom": 0.2, "mean_states_per_eV_per_atom_in_ranges_from_the_fermi_level": {"−1.5 to 0 eV": 0.88, "−0.3 to 0 eV": 0.28, "0 to 0.3 eV": 0.27, "0 to 1.5 eV": 0.28}, "shares_at_the_fermi_level_percent": {"Ni 3d": 64, "Nd 5d": 10, "H 1s": 7, "the rest": 18}, "states_at_the_fermi_level_per_eV_per_atom_of_its_element": {"Nd 5d": 0.2, "Ni 3d": 0.32, "H 1s": 0.036}}, "ground_state": {"method": "r²SCAN", "program": "our DFT code", "energy_above_hull_meV_per_atom": 78, "magnetic_order_without_4f_moments": "antiferromagnetic"}, "notes_on_the_results": {"notes": ["Within 1.5 eV of the Fermi level the density of states, per eV and atom and averaged over about 0.1 eV, is highest (1.75) at −1.35 eV. Within 1.5 eV of the Fermi level it is lowest (0.20) at the Fermi level.", "The remaining notes are on the crystal's structure and ground state.", "DFT often gives a metal weak moments, outside its 4f shells, that the real one lacks, so this one's may not be real."]}, "run_times": {"this_property": ["Our DFT code, r²SCAN single point with density of states (40 atoms, 140 k-points, 702-point k-mesh for the density of states, spin-polarised): 6.4 min on 16 vCPUs (AMD EPYC)."]}}